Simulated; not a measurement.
{"formula": "NaAg2RhF8", "space_group": "P-1", "property": "relaxed structure and formation energy", "method": {"name": "r²SCAN", "program": "dft", "known_error": "On oxides and halides in our tests, it missed measured formation enthalpies by 0.07 eV per atom and volumes by 1% on average. Its competing phases and elements may have used any of our builds. Put on one zero, their energies agreed within 0.13 meV per atom in nine of ten, but about one magnetic run in fifty ended in another state."}, "notes": ["A learned potential took the relaxation's first steps, and DFT finished it. No distortion of lower symmetry was looked for, except any that an order of spins or orbitals brings, so the crystal may be unstable against one.", "The hull is built from a list of measured and predicted phases of these elements, in the same method. Most of those were relaxed by a learned potential and then loosely by DFT, which in a few left the potential's cell as it was.", "In our tests the cohesive energies of 22 transition metals missed by 0.4 eV per atom on average, and a compound carries its elements' errors in proportion.", "A label such as F1 counts that element's sites, in the structure's order.", "The formation energy is relative to bcc Na, fcc Ag, fcc Rh and F₂ molecules.", "Our list of phases has no other structure of this formula, so none was compared.", "Its gap is called direct or indirect in the zone of the magnetic cell, which is twice as large as the crystal's primitive cell and folds its bands.", "The calculation leaves out spin–orbit coupling, which is strong on Rh, and can change or remove the moments, and with them the order and any gap.", "r²SCAN can choose the wrong magnetic order, or give one to a crystal that really has none."], "caution": "Some of these results are doubtful; see the notes after them.", "values": {"formation_energy_eV_per_atom": -1.771, "energy_above_hull_meV_per_atom": 32, "cohesive_energy_eV_per_atom": 3.38, "band_gap_eV": 0.07, "gap_is_direct": false, "least_direct_gap_eV": 0.09, "density_g_per_cm3": 4.67, "volume_Å3_per_atom": 14.62, "magnetic_order": "antiferromagnetic", "kind_of_order_is_decided_in_this_method": false, "net_moment_μB_per_formula_unit": 0.0, "dimensions_of_bonding": 3, "is_polar": false, "nearest_neighbours_Å": {"Rh–F": 1.91, "Ag–F": 2.16, "Na–F": 2.16}, "neighbours": {"Na": "6 F (2 at 2.16 and 4 at 2.43 Å, the nearest two 180° apart)", "Ag": "6 F at 2.16 to 2.45 Å [AgF₆ octahedron, uneven bonds, angles 74 to 103°]", "Rh": "6 F (2 at 1.91, 2 at 1.92 and 2 at 1.97 Å) [RhF₆ octahedron, angles 86 to 94°]", "F1 and F2": "1 Rh at 1.91 to 1.92 Å, 1 Na at 2.43 Å and 1 Ag at 2.44 to 2.45 Å", "F3": "1 Rh at 1.97 Å and 2 Ag at 2.27 and 2.28 Å", "F4": "2 Ag at 2.16 Å and 1 Na at 2.16 Å"}, "shortest_distances_of_other_pairs_Å": {"Ag–Ag": 3.45, "Na–Rh": 3.45, "Ag–Rh": 3.82, "Na–Ag": 3.84}, "lowest_mixture_of_other_formulas": [{"formula": "NaAgRhF6", "space_group": "P4_2nm", "share_of_atoms": 0.75, "formation_energy_eV_per_atom": -1.962, "structure_is_from": "Alexandria"}, {"formula": "AgF2", "space_group": "Pbca", "share_of_atoms": 0.25, "formation_energy_eV_per_atom": -1.328, "structure_is_from": "the Materials Project"}], "energy_above_that_mixture_meV_per_atom": 32}, "structure": {"cell": {"a": 5.002, "b": 5.094, "c": 6.908, "alpha": 89.85, "beta": 89.6, "gamma": 85.41}, "sites": [["Na", "1a", 0, 0, 0], ["Ag", "2i", 0.4989, 0.5003, 0.2504], ["Rh", "1b", 0, 0, 0.5], ["F", "2i", 0.1477, 0.1987, 0.2956], ["F", "2i", 0.148, 0.1994, 0.702], ["F", "2i", 0.3186, 0.745, 0.4999], ["F", "2i", 0.3448, 0.7159, 0.9993]], "relaxed_in": "r²SCAN", "before_relaxation": {"source": "a calculated one from the Alexandria database", "space_group": "Cmmm", "cell": {"a": 6.97, "b": 7.589, "c": 7.027}, "sites": [["Na", "2a", 0, 0, 0], ["Ag", "4l", 0, 0.5, 0.2495], ["Rh", "2d", 0, 0, 0.5], ["F", "4g", 0.3128, 0, 0], ["F", "4h", 0.2879, 0, 0.5], ["F", "8n", 0, 0.1746, 0.295]]}}, "notes_on_the_results": {"notes": ["The crystal's structure is within 0.1 Å of space group P2/m.", "The crystal's relaxation began in space group Cmmm with 12 atoms in the primitive cell, and didn't keep that symmetry.", "Through its 6 F, Na shares edges with 2 Rh, and corners with 8 Ag. Through its 6 F, Ag shares edges with 2 Ag, and corners with 4 Na and 4 Rh. Through its 6 F, Rh shares edges with 2 Na, and corners with 8 Ag.", "The magnetic order is undecided, since the lowest states are too close to rank with confidence.", "Without a U, the gap in r²SCAN of a compound with moments on an open d shell can be several times too narrow."]}, "run_times": {"relaxation_and_ground_state": ["The learned potential PET-MAD, first guess at the structure, which DFT may not use (12 atoms): 16 s on 4 vCPUs (AMD EPYC).", "r²SCAN single point, 7 runs (12 atoms): from 10 s (108 k-points, light settings) to 1.8 min (108 k-points, spin-polarised, light settings) on 4 vCPUs (Intel Xeon), summing to 4.1 min.", "r²SCAN single point, 17 runs (spin-polarised): from 4 s (24 atoms, 72 k-points, light settings) to 1.7 min (24 atoms, 256 k-points) on 16 vCPUs, summing to 5.6 min.", "r²SCAN relaxation, 5 runs (spin-polarised): from 31 s (12 atoms, 216 k-points, 7 steps) to 12 min (48 atoms, 64 k-points, 15 steps) on 16 vCPUs (Intel Xeon), summing to 26 min.", "r²SCAN single point with band energies, 2 runs (24 atoms, 256 k-points, spin-polarised): 1.9 min (bands at 59 k-points) and 2.2 min (bands at 347 k-points) on 16 vCPUs (Intel Xeon).", "Together these used 9.8 vCPU-hours."]}}